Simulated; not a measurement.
{"formula": "Ta2Te4O13", "space_group": "P-1", "property": "relaxed structure and formation energy", "method": {"name": "r²SCAN", "program": "our DFT code", "known_error": "On oxides and halides in our tests, it missed measured formation enthalpies by 0.07 eV per atom and volumes by 1% on average. Its competing phases and elements may have used any of our builds. Put on one zero, their energies agreed within 0.13 meV per atom in nine of ten, but about one magnetic run in fifty ended in another state."}, "notes": ["A learned potential took the relaxation's first steps, and DFT finished it. No distortion of lower symmetry was looked for, except any that an order of spins or orbitals brings, so the crystal may be unstable against one.", "The values with spin–orbit coupling rest on a further run, with no atom moved. All the others leave it out. In our tests on six compounds, our DFT code and VASP differed by 0.01 eV per atom on average in the coupling's effect on the formation energy.", "The hull is built from a list of measured and predicted phases of these elements, in the same method. Most of those were relaxed by a learned potential and then loosely by DFT, which in a few left the potential's cell as it was.", "In our tests the cohesive energies of 22 transition metals missed by 0.4 eV per atom on average, and a compound carries its elements' errors in proportion.", "A label such as Ta1 counts that element's sites, in the structure's order.", "The formation energy is relative to bcc Ta, trigonal Te and O₂ molecules.", "Our list of phases has no other structure of this formula, so none was compared.", "In a wide-gap oxide of Ti, V, Nb, Ta, Mo or W, the gap in r²SCAN is typically 0 to 15% below the measured edge of absorption, by our tests."], "values": {"formation_energy_eV_per_atom": -1.824, "energy_above_hull_meV_per_atom": 0, "cohesive_energy_eV_per_atom": 5.08, "band_gap_eV": 3.41, "gap_is_direct": false, "least_direct_gap_eV": 3.49, "density_g_per_cm3": 6.48, "volume_Å3_per_atom": 14.57, "magnetic_order": "none", "formation_energy_with_spin_orbit_eV_per_atom": -1.81, "band_gap_with_spin_orbit_eV": 3.35, "least_direct_gap_with_spin_orbit_eV": 3.43, "dimensions_of_bonding": 3, "is_polar": false, "nearest_neighbours_Å": {"Te–O": 1.86, "Ta–O": 1.91}, "neighbours": {"Ta1, Ta2, Ta3 and Ta4": "6 O at 1.91 to 2.05 Å [TaO₆ octahedron, angles 85 to 96°]", "Te1 and Te4": "4 O at 1.87 to 2.23 Å", "Te2, Te6, Te7 and Te8": "3 O at 1.86 to 1.94 Å [TeO₃ trigonal pyramid]", "Te3 and Te5": "4 O (3 at 1.87 to 1.95 and 1 at 2.38 to 2.39 Å) [TeO₃ trigonal pyramid]", "O1, O14 and O26": "2 Te (1 at 1.87 to 1.88 and 1 at 2.19 to 2.38 Å) (104 to 112° apart)", "O2, O3, O4, O5, O9, O10, O11, O12, O15, O16, O17, O18, O22, O23, O24 and O25": "1 Te at 1.86 to 1.92 Å and 1 Ta at 1.92 to 2.05 Å (Te–O–Ta 126 to 173°)", "O6, O8, O19 and O21": "2 Ta at 1.91 to 1.97 Å (151 to 152° apart)", "O7 and O20": "2 Te at 1.94 to 2.04 Å (123 to 128° apart)", "O13": "2 Te at 1.87 and 2.39 Å (132° apart)"}, "shortest_distances_of_other_pairs_Å": {"Ta–Ta": 3.75}, "lowest_mixture_of_other_formulas": [{"formula": "Ta2O3(TeO3)2", "space_group": "P2_1/c", "share_of_atoms": 0.684, "formation_energy_eV_per_atom": -2.175, "structure_is_from": "the Materials Project"}, {"formula": "TeO2", "space_group": "P4_32_12", "share_of_atoms": 0.316, "formation_energy_eV_per_atom": -1.056, "structure_is_from": "the Materials Project"}], "energy_above_that_mixture_meV_per_atom": -3}, "structure": {"cell": {"a": 7.511, "b": 12.795, "c": 12.843, "alpha": 116.21, "beta": 90.13, "gamma": 90.13}, "sites": [["Ta", "2i", 0.1198, 0.2846, 0.4676], ["Ta", "2i", 0.1269, 0.7946, 0.9601], ["Ta", "2i", 0.3734, 0.2054, 0.0461], ["Ta", "2i", 0.3796, 0.7052, 0.5297], ["Te", "2i", 0.0467, 0.2353, 0.7119], ["Te", "2i", 0.123, 0.4663, 0.2977], ["Te", "2i", 0.128, 0.9835, 0.7986], ["Te", "2i", 0.2035, 0.5461, 0.0106], ["Te", "2i", 0.2877, 0.9481, 0.4821], ["Te", "2i", 0.3764, 0.5501, 0.7227], ["Te", "2i", 0.3782, 0.0496, 0.2391], ["Te", "2i", 0.4696, 0.2663, 0.8082], ["O", "2i", 0.0397, 0.5104, 0.1006], ["O", "2i", 0.0599, 0.4254, 0.6203], ["O", "2i", 0.0647, 0.9295, 0.1091], ["O", "2i", 0.1067, 0.3815, 0.384], ["O", "2i", 0.1162, 0.8776, 0.8672], ["O", "2i", 0.1258, 0.2451, 0.0705], ["O", "2i", 0.127, 0.9004, 0.3499], ["O", "2i", 0.128, 0.7506, 0.5613], ["O", "2i", 0.1302, 0.1907, 0.5577], ["O", "2i", 0.1358, 0.7025, 0.0566], ["O", "2i", 0.1888, 0.6405, 0.8217], ["O", "2i", 0.187, 0.1423, 0.329], ["O", "2i", 0.1932, 0.1412, 0.7526], ["O", "2i", 0.2887, 0.3419, 0.7671], ["O", "2i", 0.3151, 0.563, 0.386], ["O", "2i", 0.3218, 0.0636, 0.8971], ["O", "2i", 0.3572, 0.6137, 0.6182], ["O", "2i", 0.3659, 0.117, 0.1348], ["O", "2i", 0.3731, 0.3276, 0.5015], ["O", "2i", 0.3754, 0.5994, 0.1479], ["O", "2i", 0.3756, 0.8291, 0.9931], ["O", "2i", 0.3799, 0.7951, 0.4345], ["O", "2i", 0.3914, 0.3084, 0.9613], ["O", "2i", 0.4326, 0.8498, 0.6765], ["O", "2i", 0.4353, 0.3501, 0.1903], ["O", "2i", 0.4486, 0.9984, 0.4026]], "relaxed_in": "r²SCAN", "before_relaxation": {"source": "a guess, made by putting other elements into another crystal's structure, and relaxing or resizing it with learned potentials", "space_group": "P-1", "cell": {"a": 7.528, "b": 12.826, "c": 12.864, "alpha": 116.39, "beta": 90.14, "gamma": 90.09}, "sites": [["Ta", "2i", 0.1211, 0.2853, 0.4679], ["Ta", "2i", 0.1259, 0.7937, 0.9592], ["Ta", "2i", 0.3735, 0.2059, 0.046], ["Ta", "2i", 0.3786, 0.7056, 0.5299], ["Te", "2i", 0.0462, 0.2348, 0.7115], ["Te", "2i", 0.1237, 0.4658, 0.297], ["Te", "2i", 0.1279, 0.9828, 0.7985], ["Te", "2i", 0.2041, 0.5458, 0.0112], ["Te", "2i", 0.2879, 0.9501, 0.4842], ["Te", "2i", 0.3764, 0.549, 0.7219], ["Te", "2i", 0.3783, 0.0493, 0.2379], ["Te", "2i", 0.469, 0.2636, 0.8054], ["O", "2i", 0.0395, 0.5101, 0.1011], ["O", "2i", 0.0621, 0.4264, 0.6204], ["O", "2i", 0.0646, 0.9286, 0.1084], ["O", "2i", 0.1113, 0.3814, 0.3839], ["O", "2i", 0.1136, 0.8762, 0.8657], ["O", "2i", 0.1263, 0.2457, 0.0703], ["O", "2i", 0.126, 0.9016, 0.3514], ["O", "2i", 0.1272, 0.7487, 0.5614], ["O", "2i", 0.1278, 0.1899, 0.5563], ["O", "2i", 0.1361, 0.7024, 0.056], ["O", "2i", 0.1861, 0.64, 0.8201], ["O", "2i", 0.1872, 0.1431, 0.3288], ["O", "2i", 0.1948, 0.1405, 0.7518], ["O", "2i", 0.2902, 0.3404, 0.7639], ["O", "2i", 0.3167, 0.5634, 0.386], ["O", "2i", 0.323, 0.0633, 0.897], ["O", "2i", 0.3621, 0.614, 0.6181], ["O", "2i", 0.3644, 0.1158, 0.133], ["O", "2i", 0.374, 0.3255, 0.502], ["O", "2i", 0.3738, 0.6021, 0.1497], ["O", "2i", 0.3749, 0.8276, 0.9905], ["O", "2i", 0.3774, 0.7961, 0.4359], ["O", "2i", 0.3908, 0.3063, 0.959], ["O", "2i", 0.4303, 0.8508, 0.6774], ["O", "2i", 0.4335, 0.3516, 0.1894], ["O", "2i", 0.4485, 0.9995, 0.4031]]}}, "notes_on_the_results": {"notes": ["Its formula gives only the ratio of its atoms. Judged by their distances, some form Te8O20 groups.", "Through its 6 O, each Ta shares corners with 2 Ta (Ta–O–Ta 151 to 152°) and 4 Te. Through its 3 to 4 O, each Te shares an edge with 0 to 1 Te, and corners with 1 to 3 Ta and 0 to 3 Te (Te–O–Te 112 to 132°).", "The relaxed crystal is itself among the listed phases, one built by analogy with a form of Nb₂Te₄O₁₃.", "No moments survive from a start with parallel spins.", "The band gap is indirect, from the zone-boundary point k = (0.5, 0, −0.5) to Γ. The least direct gap lies at the zone-boundary point k = (0, 0.5, −0.5). Here k is in the reciprocal axes of the conventional cell."]}, "run_times": {"relaxation_and_ground_state": ["The learned potential PET-MAD, first guess at the structure, which DFT may not use (76 atoms): 37 s on 4 vCPUs (AMD EPYC).", "Our DFT code, r²SCAN single point, 3 runs (76 atoms): from 29 s (8 k-points) to 77 s (45 k-points) on 16 vCPUs (Intel Xeon), summing to 2.5 min.", "Our DFT code, r²SCAN relaxation (76 atoms, 12 k-points, 9 steps): 34 s on 16 vCPUs (AMD EPYC).", "Our DFT code, r²SCAN single point with band energies, 2 runs (76 atoms, 12 k-points): 55 s (bands at 77 k-points) and 59 s (bands at 44 k-points) on 16 vCPUs.", "Our DFT code, r²SCAN+SOC single point with band energies (76 atoms, 8 k-points, bands at 15 k-points): 2.2 min on 16 vCPUs (Intel Xeon).", "Together these used 1.9 vCPU-hours."]}}